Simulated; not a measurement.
{"formula": "NbCoP2", "space_group": "Pnma", "property": "relaxed structure and formation energy", "method": {"name": "r²SCAN", "program": "dft", "known_error": "On compounds other than oxides and halides in our tests, it missed measured formation enthalpies by 0.06 eV per atom and volumes by 1.6% on average. Its competing phases and elements may have used any of our builds. Put on one zero, their energies agreed within 0.13 meV per atom in nine of ten, but about one magnetic run in fifty ended in another state."}, "notes": ["A learned potential took the relaxation's first steps, and DFT finished it. No distortion of lower symmetry was looked for, except any that an order of spins or orbitals brings, so the crystal may be unstable against one.", "The hull is built from a list of measured and predicted phases of these elements, in the same method. Most of those were relaxed by a learned potential and then loosely by DFT, which in a few left the potential's cell as it was.", "In our tests the cohesive energies of 22 transition metals missed by 0.4 eV per atom on average, and a compound carries its elements' errors in proportion.", "The states at the Fermi level are averaged over about 0.1 eV.", "A label such as P1 counts that element's sites, in the structure's order.", "The formation energy is relative to bcc Nb, ferromagnetic fcc Co (lower in r²SCAN than its usual form) and black P (measured enthalpies usually start from red P or else from white P, which lies higher).", "Our list of phases has no other structure of this formula, so none was compared.", "r²SCAN puts the magnetic metals Cr, Fe and Co too low in energy beside many of their compounds, so one that has been made can seem unstable, most of all where that element is among its competing phases. In our tests, the formation energies of CoSb, Co₂P, Zr₂Co, HfCo₂, FeGe, FeSi and Cr₃Si lay about 0.1 to 0.2 eV per atom above measured ones, but those of Pt's alloys with Cr or Fe (CrPt₃, FePt, FePt₃ and Fe₃Pt) lay about as far below."], "values": {"formation_energy_eV_per_atom": -0.776, "energy_above_hull_meV_per_atom": 30, "cohesive_energy_eV_per_atom": 5.26, "band_gap_eV": 0.0, "states_at_fermi_level_per_eV_per_atom": 0.47, "unenhanced_sommerfeld_coefficient_mJ_per_K2_per_mol_of_atoms": 1.11, "density_g_per_cm3": 6.58, "volume_Å3_per_atom": 13.48, "magnetic_order": "none", "dimensions_of_bonding": 3, "is_polar": false, "nearest_neighbours_Å": {"Co–P": 2.2, "Nb–P": 2.52}, "neighbours": {"Nb": "7 P at 2.52 to 2.74 Å, 3 Co (1 at 2.86, 1 at 2.87 and 1 at 2.95 Å) and 4 Nb (2 at 3.27 and 2 at 3.33 Å)", "Co": "5 P (1 at 2.20, 2 at 2.21 and 2 at 2.34 Å), 2 Co at 2.66 Å and 3 Nb (1 at 2.86, 1 at 2.87 and 1 at 2.95 Å)", "P1": "2 Co at 2.21 Å (98° apart) and 4 Nb (2 at 2.52 and 2 at 2.53 Å)", "P2": "3 Co (1 at 2.20 and 2 at 2.34 Å) and 3 Nb (2 at 2.59 and 1 at 2.74 Å)"}, "lowest_mixture_of_other_formulas": [{"formula": "CoP", "space_group": "Pnma", "share_of_atoms": 0.5, "formation_energy_eV_per_atom": -0.505, "structure_is_from": "the Materials Project"}, {"formula": "NbP", "space_group": "I4_1md", "share_of_atoms": 0.5, "formation_energy_eV_per_atom": -1.107, "structure_is_from": "the Materials Project"}], "energy_above_that_mixture_meV_per_atom": 30}, "structure": {"cell": {"a": 5.338, "b": 3.33, "c": 12.135}, "sites": [["Nb", "4c", 0.008, 0.25, 0.1719], ["Co", "4c", 0.0086, 0.25, 0.4146], ["P", "4c", 0.1367, 0.25, 0.6864], ["P", "4c", 0.2042, 0.25, 0.9629]], "relaxed_in": "r²SCAN", "before_relaxation": {"source": "a calculated one from the Open Quantum Materials Database", "space_group": "Pnma", "cell": {"a": 5.334, "b": 3.351, "c": 12.153}, "sites": [["Nb", "4c", 0.0115, 0.25, 0.1721], ["Co", "4c", 0.012, 0.25, 0.415], ["P", "4c", 0.1324, 0.25, 0.6861], ["P", "4c", 0.1994, 0.25, 0.9631]]}}, "notes_on_the_results": {"notes": ["Through its 7 P, Nb shares faces with 2 Nb and 1 Co, edges with 4 Nb and 2 Co, and corners with 4 Nb and 10 Co. Through its 5 P, Co shares a face with 1 Nb, edges with 2 Nb and 4 Co, and corners with 10 Nb.", "The relaxed crystal is itself among the listed phases, one built by analogy with a form of NbNiP₂.", "No lower state came from starting with parallel or opposed spins."]}, "run_times": {"relaxation_and_ground_state": ["The learned potential PET-OMat, first guess at the structure, which DFT may not use (16 atoms): 17 s on 4 vCPUs (AMD EPYC).", "r²SCAN single point, 4 runs (16 atoms): from 15 s (160 k-points, light settings) to 27 s (48 k-points, spin-polarised) on 4 vCPUs (AMD EPYC), summing to 75 s.", "r²SCAN single point, 9 runs: from 11 s (16 atoms, 160 k-points, spin-polarised, light settings) to 51 s (32 atoms, 96 k-points, spin-polarised, light settings) on 16 vCPUs (AMD EPYC), summing to 3.0 min.", "r²SCAN relaxation (16 atoms, 180 k-points, 6 steps): 13 s on 16 vCPUs (AMD EPYC).", "r²SCAN single point with band energies (16 atoms, 192 k-points, bands at 202 k-points): 22 s on 16 vCPUs (AMD EPYC).", "Together these used 63 vCPU-minutes."]}}